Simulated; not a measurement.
{"material": "amorphous SiO₂/largely crystalline HfO₂ with an oxide layer of 50% In and 50% La, at 10.9×10¹⁴ cations/cm²", "family": "thinner and thicker dipole layers between amorphous silica and largely crystalline hafnia", "design": {"dopant": "In", "codopant": "La", "share": 50, "cations": 12}, "added_cations_1e14_per_cm2": {"In": 5.44, "La": 5.44}, "method": "Learned potentials made this structure. NEP89 quenched the two films, and PET-MAD relaxed them, and then, with every mass set to 25 u, melted the middle of the stack at 5000 K, held it at 3200 K for 4.5 ps, cooled it to 1400 K in 9 ps and then to 100 K, and relaxed it. r²SCAN at 500 eV (PAW, Γ point, dipole correction) then relaxed it for up to 12 steps, towards 0.12 eV/Å. Atoms tagged 0 stayed where the potentials put them, and those tagged 2 moved as one body. The undoped stacks' and crystalline oxides' values were calculated beforehand in the DFT code, with the same PAW files. A threshold shift is the vacuum step of a blank, which is the same stack with a layer of HfO₂, less this stack's. The blank's layer has as many cations as this one. What HSE06 adds to the blank is taken from a blank with eight. No cell was tested for whether bonds still join the silica to the hafnia.", "check_against_measurements": "At this dose the method failed its check. With La, Al and Y, mean shifts from the blank were 0.37 V off, where predicting no shift gives 0.29, though the three came out in the measured order. From the stack with no layer, which wasn't the check's zero, they were 0.20 V off. The measured values were interpolated or scaled from other doses, and the other elements and quantities are unchecked at this one. No measured shift was compared for In. Measured with La alone, in other stacks: −55 mV for each 10¹⁴/cm² (Suarez-Segovia et al., IEEE Electron Device Letters), and −0.35 V from a cap of unknown dose (Sato et al., VLSI Symposium 2008).", "limits": "There is no silicon channel, gate metal or fixed charge, and the layer was put at the interface by hand. The potentials have no explicit long-range electrostatics. PET-MAD's energies favour large dipoles more than r²SCAN's do, so it probably exaggerates differences between layers. The slab's free faces can set its gap. The melt's height is fixed by an assumed volume for each oxide, which the added thickness mostly repeats.", "note": "This is one small glass. Its step scatters from glass to glass by 0.6 to 1.2 V, depending on the layer, so only the mean of many is a prediction. A state's shares are as the DFT code divides it among the atoms, and another division would give other shares.", "zero_of_the_shifts": "The blank only adds HfO₂ to HfO₂, which should shift nothing, yet its vacuum step lies 0.41 ± 0.05 V from that of the stack with no layer, for an unknown cause. So the zero of these shifts is unsure by about that much, and those from the blank were mostly more negative than the measured ones.", "threshold_shift_of_all_cells_V": {"mean": -0.712, "standard_error": 0.066, "cells": 126, "mean_from_the_stack_with_no_layer": -0.309}, "r2SCAN": {"vacuum_step_hafnia_less_silica_eV": -0.439, "slab_gap_eV": 2.829, "highest_filled_state_shares": {"O": 0.95, "Si": 0.0, "Hf": 0.05, "In": 0.0, "La": 0.0}, "lowest_empty_state_shares": {"O": 0.57, "Si": 0.03, "Hf": 0.03, "In": 0.33, "La": 0.04}, "threshold_shift_V": -1.648, "largest_force_left_eV_per_angstrom": 0.209, "dopants": {"In": {"effective_coordination_number": 4.66, "oxygen_bond_angstrom": 2.133, "share_of_its_oxygens_on_Si": 0.36, "share_of_its_oxygens_on_Hf": 0.5}, "La": {"effective_coordination_number": 5.52, "oxygen_bond_angstrom": 2.453, "share_of_its_oxygens_on_Si": 0.38, "share_of_its_oxygens_on_Hf": 0.59}}, "Si_O_Si_bridges": 42, "oxygens_on_one_Si": 12, "O_O_bonds": 0}, "structure_from_the_learned_potentials": {"cell_angstrom": [10.5, 10.5, 31.0], "elements": "O O Si O Si O O O O O Si Si O O O O O O O Si O O Si O O O O O Si O O O O Si O Si O Si O O Si O O O Si O O O Si O Si Si Si Si Si O O O O O O O O O Si Si Si Si O Si O Si O O O Hf O O O O O O O Hf Hf O O O O O Hf Hf O O O O O O Hf Hf O O Hf O Hf O O Hf Hf O Hf Hf O O Hf O Hf O O Hf O O O O O O Hf O Hf O O Hf O O O Hf O Hf Hf O O Hf Hf O O O In O O O La La O In O In O La In O O La O La La O O O O O In In O O", "tags": "111011001000011111000100110010101011101010011011010000000011000001111111212212121112222111212211112111111221122112221222212122221122111211222112111111111111111111111111111111", "positions_angstrom": [[1.271, 0.704, 14.676], [0.088, 4.499, 10.075], [2.394, 0.54, 9.658], [2.556, 7.418, 8.892], [1.136, 10.349, 13.339], [5.045, 5.637, 14.474], [2.048, 0.667, 8.065], [3.734, 3.728, 6.131], [1.528, 9.691, 9.976], [0.396, 8.59, 7.847], [4.088, 7.032, 8.541], [5.14, 9.681, 7.012], [4.251, 5.845, 7.454], [2.617, 10.366, 12.644], [6.479, 6.861, 12.102], [10.464, 3.226, 12.596], [0.182, 7.542, 10.242], [10.397, 5.732, 12.582], [7.866, 5.01, 7.742], [4.957, 4.532, 6.816], [5.914, 10.472, 8.214], [8.175, 0.012, 9.582], [1.022, 4.642, 8.705], [4.654, 8.32, 7.752], [6.624, 1.81, 10.857], [6.506, 8.808, 10.356], [7.579, 8.41, 8.043], [7.849, 2.363, 8.482], [9.682, 1.853, 12.307], [9.134, 9.117, 5.97], [0.024, 0.457, 12.31], [1.551, 3.405, 7.793], [6.939, 4.212, 10.148], [1.189, 8.236, 9.195], [4.19, 9.105, 14.889], [0.503, 4.493, 11.706], [2.108, 4.219, 11.838], [7.139, 3.821, 8.562], [4.432, 3.375, 10.77], [9.204, 5.132, 5.599], [2.856, 3.559, 10.542], [6.347, 9.361, 5.937], [3.873, 10.435, 6.339], [2.527, 4.732, 9.446], [7.824, 5.308, 15.748], [7.524, 7.031, 5.856], [6.149, 3.73, 12.698], [2.17, 2.076, 10.242], [2.306, 0.413, 6.481], [3.854, 0.157, 10.356], [7.704, 5.474, 6.194], [7.001, 9.549, 9.037], [0.225, 5.644, 5.987], [2.143, 3.384, 6.251], [7.676, 8.526, 6.417], [5.615, 3.677, 8.032], [6.231, 4.824, 5.787], [2.024, 1.841, 5.748], [4.88, 6.775, 9.924], [9.198, 2.029, 10.781], [0.423, 7.21, 5.531], [0.58, 5.734, 7.58], [1.295, 9.807, 5.815], [1.266, 4.502, 5.422], [0.193, 8.676, 6.256], [5.594, 7.673, 11.067], [5.992, 3.319, 11.148], [7.95, 1.57, 9.904], [7.733, 9.125, 13.162], [5.576, 4.12, 14.181], [5.05, 0.571, 12.852], [4.058, 10.19, 11.918], [9.144, 6.85, 23.743], [3.712, 3.219, 21.568], [7.394, 9.603, 25.517], [5.647, 8.314, 25.137], [3.622, 0.331, 21.958], [2.149, 4.33, 23.553], [7.991, 8.902, 17.665], [3.898, 1.92, 25.576], [8.919, 2.874, 20.993], [2.296, 0.804, 19.942], [8.221, 8.243, 20.497], [9.15, 3.071, 25.141], [0.396, 0.486, 24.043], [5.652, 4.322, 23.556], [0.4, 1.92, 25.57], [8.334, 6.43, 14.673], [7.15, 0.509, 15.57], [7.58, 0.242, 21.838], [9.145, 8.315, 25.136], [0.108, 5.062, 18.048], [3.892, 9.604, 25.511], [7.396, 7.162, 25.564], [7.259, 5.392, 21.855], [7.619, 1.687, 18.036], [6.182, 2.908, 20.338], [10.248, 0.526, 17.149], [7.396, 5.731, 24.037], [8.043, 7.174, 18.812], [1.258, 4.796, 16.389], [2.102, 6.189, 14.386], [9.42, 9.606, 21.376], [0.46, 8.418, 21.712], [2.032, 9.455, 21.158], [3.893, 7.164, 25.563], [3.896, 4.36, 25.509], [2.282, 4.981, 20.971], [0.739, 1.457, 18.651], [0.392, 9.606, 25.508], [3.894, 5.733, 24.037], [9.11, 4.705, 21.378], [0.604, 0.556, 21.954], [7.4, 1.918, 25.578], [3.897, 0.486, 24.049], [0.398, 4.361, 25.504], [5.141, 5.691, 18.061], [5.65, 9.573, 23.558], [2.147, 6.853, 23.739], [5.65, 3.068, 25.144], [2.149, 1.6, 23.755], [0.478, 5.413, 21.854], [5.646, 6.847, 23.747], [4.338, 4.838, 19.674], [2.144, 9.576, 23.553], [9.148, 4.325, 23.554], [2.149, 3.072, 25.139], [5.649, 1.597, 23.762], [7.708, 1.512, 20.184], [1.576, 8.501, 16.7], [9.147, 1.601, 23.757], [7.398, 0.483, 24.05], [1.638, 5.841, 19.203], [1.445, 3.242, 20.304], [3.787, 6.753, 17.165], [2.145, 8.316, 25.132], [1.007, 9.166, 19.244], [5.421, 4.398, 21.42], [0.395, 5.735, 24.031], [7.401, 4.359, 25.512], [9.14, 9.576, 23.557], [2.237, 1.894, 21.627], [6.698, 0.04, 17.508], [0.397, 7.165, 25.559], [9.809, 6.92, 17.574], [4.815, 0.605, 17.241], [0.102, 5.642, 14.75], [4.298, 3.196, 14.576], [8.565, 1.792, 13.466], [10.204, 3.082, 18.129], [5.726, 8.943, 21.072], [9.01, 2.096, 16.103], [6.953, 4.037, 15.13], [2.438, 7.761, 18.489], [9.239, 4.581, 16.144], [2.411, 8.141, 14.879], [6.188, 0.05, 19.534], [4.202, 2.247, 18.812], [3.245, 4.922, 15.687], [4.524, 8.593, 11.953], [9.465, 0.435, 19.821], [6.069, 7.792, 14.196], [3.91, 5.788, 21.954], [9.4, 7.925, 12.046], [3.499, 0.99, 15.402], [3.479, 8.357, 20.273], [7.041, 5.921, 17.054], [4.512, 4.009, 17.158], [2.301, 1.852, 17.471], [0.747, 8.77, 13.572], [10.222, 9.022, 17.537], [6.987, 0.487, 13.488], [6.107, 7.049, 19.281], [9.025, 5.444, 19.486]]}, "structure_after_r2SCAN": {"cell_angstrom": [10.5, 10.5, 31.0], "elements": "O O Si O Si O O O O O Si Si O O O O O O O Si O O Si O O O O O Si O O O O Si O Si O Si O O Si O O O Si O O O Si O Si Si Si Si Si O O O O O O O O O Si Si Si Si O Si O Si O O O Hf O O O O O O O Hf Hf O O O O O Hf Hf O O O O O O Hf Hf O O Hf O Hf O O Hf Hf O Hf Hf O O Hf O Hf O O Hf O O O O O O Hf O Hf O O Hf O O O Hf O Hf Hf O O Hf Hf O O O In O O O La La O In O In O La In O O La O La La O O O O O In In O O", "tags": "111011001000011111000100110010101011101010011011010000000011000001111111212212121112222111212211112111111221122112221222212122221122111211222112111111111111111111111111111111", "positions_angstrom": [[1.086, 0.599, 14.534], [0.117, 4.459, 10.087], [2.387, 0.533, 9.651], [2.556, 7.418, 8.892], [1.131, 10.23, 13.199], [5.161, 5.333, 14.532], [2.048, 0.667, 8.065], [3.734, 3.728, 6.131], [1.538, 9.673, 9.97], [0.396, 8.59, 7.847], [4.088, 7.032, 8.541], [5.14, 9.681, 7.012], [4.251, 5.845, 7.454], [2.688, 10.373, 12.68], [6.356, 6.773, 12.107], [10.533, 3.062, 12.555], [0.208, 7.457, 10.173], [10.392, 5.595, 12.619], [7.866, 5.01, 7.742], [4.957, 4.532, 6.816], [5.914, 10.472, 8.214], [8.195, -0.015, 9.559], [1.022, 4.642, 8.705], [4.654, 8.32, 7.752], [6.632, 1.762, 10.78], [6.486, 8.792, 10.359], [7.579, 8.41, 8.043], [7.849, 2.363, 8.482], [9.753, 1.719, 12.18], [9.134, 9.117, 5.97], [0.098, 0.328, 12.09], [1.551, 3.405, 7.793], [6.953, 4.206, 10.138], [1.189, 8.236, 9.195], [4.18, 8.724, 14.793], [0.533, 4.393, 11.742], [2.144, 4.164, 11.824], [7.139, 3.821, 8.562], [4.446, 3.328, 10.707], [9.204, 5.132, 5.599], [2.868, 3.538, 10.513], [6.347, 9.361, 5.937], [3.873, 10.435, 6.339], [2.54, 4.727, 9.43], [7.843, 4.702, 15.789], [7.524, 7.031, 5.856], [6.209, 3.636, 12.62], [2.162, 2.061, 10.226], [2.306, 0.413, 6.481], [3.854, 0.162, 10.325], [7.704, 5.474, 6.194], [7.001, 9.549, 9.037], [0.225, 5.644, 5.987], [2.143, 3.384, 6.251], [7.676, 8.526, 6.417], [5.615, 3.677, 8.032], [6.231, 4.824, 5.787], [2.024, 1.841, 5.748], [4.931, 6.715, 9.867], [9.252, 2.011, 10.68], [0.423, 7.21, 5.531], [0.58, 5.734, 7.58], [1.295, 9.807, 5.815], [1.266, 4.502, 5.422], [0.193, 8.676, 6.256], [5.553, 7.631, 11.047], [6.004, 3.264, 11.087], [7.975, 1.545, 9.866], [7.848, 8.759, 13.152], [5.612, 3.825, 14.113], [5.157, 0.36, 12.779], [4.068, 10.108, 11.852], [9.193, 6.078, 23.551], [3.956, 2.329, 21.438], [7.443, 8.83, 25.325], [5.696, 7.541, 24.945], [3.682, -0.467, 21.755], [2.197, 3.558, 23.361], [7.808, 8.164, 17.473], [3.947, 1.148, 25.384], [9.038, 2.121, 20.812], [2.339, 0.145, 19.784], [8.155, 7.592, 20.343], [9.199, 2.299, 24.949], [0.444, -0.286, 23.85], [5.701, 3.549, 23.364], [0.449, 1.148, 25.378], [8.423, 5.91, 14.84], [7.332, -0.054, 15.375], [7.585, -0.424, 21.623], [9.194, 7.542, 24.943], [0.048, 4.264, 17.942], [3.94, 8.832, 25.319], [7.444, 6.39, 25.372], [7.317, 4.64, 21.703], [7.807, 1.039, 17.858], [6.311, 2.338, 20.01], [10.255, -0.263, 16.839], [7.445, 4.958, 23.845], [7.967, 6.42, 18.742], [1.219, 4.297, 16.253], [2.168, 5.752, 14.194], [9.41, 8.924, 21.19], [0.475, 7.732, 21.179], [2.094, 8.802, 20.911], [3.942, 6.392, 25.371], [3.945, 3.587, 25.317], [2.299, 4.403, 20.748], [0.821, 0.505, 18.375], [0.44, 8.833, 25.316], [3.943, 4.961, 23.845], [9.152, 3.953, 21.232], [0.653, -0.176, 21.768], [7.449, 1.146, 25.386], [3.945, -0.286, 23.857], [0.446, 3.588, 25.312], [5.038, 5.051, 17.954], [5.699, 8.8, 23.366], [2.196, 6.08, 23.547], [5.699, 2.296, 24.952], [2.198, 0.828, 23.563], [0.491, 4.745, 21.678], [5.694, 6.074, 23.555], [4.229, 4.08, 19.512], [2.192, 8.804, 23.361], [9.197, 3.553, 23.362], [2.198, 2.3, 24.947], [5.698, 0.825, 23.57], [7.765, 0.869, 19.955], [1.071, 7.39, 16.097], [9.196, 0.828, 23.565], [7.446, -0.289, 23.858], [1.58, 5.208, 19.016], [1.59, 2.642, 20.236], [3.763, 6.23, 17.043], [2.194, 7.544, 24.94], [1.133, 8.693, 18.666], [5.466, 3.692, 21.227], [0.444, 4.963, 23.839], [7.449, 3.586, 25.32], [9.189, 8.803, 23.364], [2.326, 1.242, 21.482], [6.779, -0.496, 17.278], [0.445, 6.392, 25.367], [9.722, 6.225, 17.547], [4.989, 0.243, 16.908], [0.154, 5.647, 14.993], [4.285, 2.914, 14.336], [8.601, 1.524, 13.29], [10.424, 2.268, 17.965], [5.698, 8.356, 20.857], [9.26, 1.49, 15.826], [6.953, 3.534, 15.042], [2.261, 7.067, 18.173], [9.162, 3.904, 16.278], [2.448, 7.741, 14.52], [6.148, -0.499, 19.283], [4.247, 1.592, 18.671], [3.202, 4.507, 15.515], [4.368, 8.498, 11.793], [9.488, -0.34, 19.597], [6.195, 7.449, 14.303], [3.958, 5.041, 21.775], [9.418, 7.609, 11.969], [3.546, 0.708, 15.195], [3.425, 7.65, 19.994], [6.958, 5.278, 17.046], [4.394, 3.43, 16.97], [2.373, 1.025, 17.251], [0.854, 8.625, 13.33], [10.005, 8.284, 17.26], [7.109, 0.13, 13.324], [6.057, 6.204, 19.332], [8.989, 4.68, 19.347]]}, "run_times": ["melt and quench of 2 cells with the learned potential PET-MAD, 64 runs (174 atoms): 2,218 to 4,965 s each on 4 vCPUs (AMD EPYC, Intel Xeon).", "r²SCAN relaxation, 128 runs (174 atoms): 149 to 1,180 s each on 16 vCPUs (AMD EPYC, Intel Xeon).", "HSE06 single point, 4 runs (174 atoms): 470 to 795 s each on 16 vCPUs (AMD EPYC, Intel Xeon)."]}